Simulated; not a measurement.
{"formula": "Ag2SiS3", "space_group": "Cc", "property": "orbital make-up of the electronic states", "method": {"name": "r²SCAN, with Löwdin's projections of the states", "program": "our DFT code", "known_error": "In our tests on 61 crystals, our DFT code and VASP agreed within 0.05 eV on a centre and 1 point on a share nine times in ten, but another choice of orbitals often changes a share by 10 to 60% of itself, and typically moves a centre by 0.1 eV, or by 0.3 for an early metal's d and 0.7 for a metal's p."}, "notes": ["Our DFT code projects the states on free atoms' orbitals, made orthogonal by Löwdin's method, and our own script averages over energy, so counts and shares are approximate.", "A shell's centre is the mean energy of the middle 80% of its filled states, over all its element's atoms, and its marks are the means around their 10% and 90% points. Its count includes its share of the bonds, so a formally empty shell has one too.", "Energies are from the valence-band top, and states are counted down to −12 eV, or −17 for Si 3p and S 3p. A shell may have gaps between its marks, so its centre is a mean and needn't be a level. Weight in a distant band can pull a mark far out, and the centre too.", "The shares of the highest filled and the lowest empty state are means over any states that are degenerate with them. Those within 0.3 eV can differ, since a flatter band nearby can outweigh that state.", "The remaining notes are on the crystal's structure and ground state.", "r²SCAN puts Cu's and Ag's filled d levels too high, so such a compound's gap is typically 0.6 to 1.1 eV too narrow, and can close."], "caution": "Some of these results are doubtful; see the notes after them.", "values": {"filled_shells": {"Ag 4d": {"electrons_per_atom": 9.9, "centre_eV": -3.01, "lower_mark_eV": -4.4, "upper_mark_eV": -1.3}, "Si 3p": {"electrons_per_atom": 2.2, "centre_eV": null, "lower_mark_eV": null, "upper_mark_eV": -2.2}, "S 3p": {"electrons_per_atom": 4.8, "centre_eV": -3.31, "lower_mark_eV": -6.2, "upper_mark_eV": -0.5}}, "shares_within_0.3_eV_of_the_valence_band_top_percent": {"S 3p": 65, "Ag 4d": 29, "Si 3p": 2, "the rest": 4}, "shares_within_0.3_eV_of_the_conduction_band_bottom_percent": {"S 3p": 9, "Si 3p": 3, "Ag 4d": 1, "the rest": 87}, "shares_of_the_highest_filled_state_percent": {"S 3p": 67, "Ag 4d": 29, "Si 3p": 1, "the rest": 2}, "shares_of_the_lowest_empty_state_percent": {"S 3p": 3, "Si 3p": 3, "Ag 4d": 1, "the rest": 93}}, "structure": {"cell": {"a": 6.601, "b": 12.344, "c": 6.428, "beta": 103.86}, "sites": [["Ag", "4a", 0, 0.0999, 0], ["Ag", "4a", 0.0319, 0.2621, 0.5146], ["Si", "4a", 0.4778, 0.0792, 0.4841], ["S", "4a", 0.1036, 0.4399, 0.3373], ["S", "4a", 0.1292, 0.282, 0.9156], ["S", "4a", 0.1543, 0.0806, 0.4098]], "relaxed_in": "r²SCAN", "starting_structure": "a calculated one from the Open Quantum Materials Database"}, "ground_state": {"method": "r²SCAN", "program": "our DFT code", "energy_above_hull_meV_per_atom": 14, "magnetic_order": "none"}, "notes_on_the_results": {"notes": ["Part of Si 3p lies far down, among the s bands, which pull its lower mark down to −13.6 eV, and can pull its centre too, which comes out at −7.23 eV, so neither is given as a value.", "The rest of the states lies in shells that aren't named, such as most elements' outer s, or in no orbital, as between the atoms. At the conduction-band bottom it is so large that the named shells are a poor description. Most metals' empty p shells aren't projected on, so their neighbours' counts and shares take in part of that weight.", "The remaining notes are on the crystal's structure and ground state.", "Started from a learned potential's guess instead, DFT relaxes the crystal into another form, with space group Cc and 20.89 Å³ per atom, which is 10 meV per atom lower.", "Another structure of this formula, one from the Materials Project in space group P2_1/c, lies 11 meV per atom below the crystal."]}, "run_times": {"this_property": ["Our DFT code, r²SCAN single point with density of states (12 atoms, 100 k-points, 900-point k-mesh for the density of states): 48 s on 16 vCPUs (AMD EPYC)."]}}